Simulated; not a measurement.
{"formula": "SiC", "space_group": "P6_3mc", "property": "Seebeck coefficient against doping and temperature", "of": {"carriers": "electrons"}, "method": {"name": "Boltzmann equation at a constant relaxation time, on HSE06's bands with spin–orbit coupling, as our own script fitted them to its levels and r²SCAN's", "program": "Our DFT code and BoltzTraP2 26.3.1", "known_error": "In our only tests with gaps over 1 eV in r²SCAN, on three oxides and TiCoSb, whose gaps reach 2.2 eV, it fell short of all 14 measured coefficients, typically by a third. Our checks add no k-points between the lines that a note describes, so a value can occasionally be off by several times what they show, above all where many bands cross near an edge, as in a supercell."}, "notes": ["Each mass is that of one parabolic band with as many electrons and the same conductivity or Seebeck coefficient.", "The values without an axis are for grains of all orientations side by side.", "While one sign of carrier conducts, the coefficient depends on how the relaxation time changes with energy, and not on its length. The second set of values has scattering in proportion to the density of states, which in doped crystals missed measurements by more, nearly always falling short, and sometimes had the wrong sign.", "Doping only moves the Fermi level in the static crystal's bands, which is crude at 10²¹ per cm³. Phonon drag and polarons are left out, and whether the crystal can be so doped or so heated isn't calculated.", "The remaining notes are on the crystal's structure and ground state.", "A crystal with this formula and space group has been made, but this one began from another, predicted structure, and needn't have the same arrangement of atoms.", "The gap in r²SCAN is typically 20 to 30% too narrow, by our tests."], "caution": "The crystal's structure or ground state is in some doubt; see the notes after the results.", "values": {"net_doping_per_cm3": [1e+18, 1e+19, 1e+20, 1e+21], "seebeck_coefficient_microvolt_per_K": {"300 K": [-459, -266, -108, -43], "600 K": [-573, -377, -200, -83], "900 K": [-648, -451, -264, -116]}, "seebeck_coefficient_with_scattering_by_density_of_states_microvolt_per_K": {"300 K": [-408, -216, -58, -17], "600 K": [-496, -300, -120, -37], "900 K": [-557, -360, -174, -59]}, "seebeck_coefficient_by_axis_microvolt_per_K": {"a": {"300 K": [-462, -268, -113, -47], "600 K": [-583, -387, -210, -91], "900 K": [-662, -465, -278, -126]}, "c": {"300 K": [-455, -261, -99, -28], "600 K": [-554, -357, -177, -52], "900 K": [-615, -417, -228, -74]}}, "conductivity_over_relaxation_time_1e18_per_ohm_m_s": {"300 K": [0.078, 0.78, 7.4, 66], "600 K": [0.074, 0.74, 7.2, 65], "900 K": [0.07, 0.7, 6.9, 63]}, "conductivity_over_relaxation_time_by_axis_1e18_per_ohm_m_s": {"a": {"300 K": [0.075, 0.75, 7.3, 77], "600 K": [0.074, 0.74, 7.4, 76], "900 K": [0.075, 0.75, 7.5, 76]}, "c": {"300 K": [0.084, 0.83, 7.6, 45], "600 K": [0.073, 0.72, 6.7, 42], "900 K": [0.061, 0.61, 5.7, 38]}}, "fermi_level_above_the_conduction_band_bottom_eV": {"300 K": [-0.07, -0.01, 0.09, 0.33], "600 K": [-0.2, -0.08, 0.06, 0.31], "900 K": [-0.37, -0.19, 0.01, 0.29]}, "conductivity_mass_in_electron_masses": {"300 K": [0.36, 0.36, 0.38, 0.43], "600 K": [0.38, 0.38, 0.39, 0.43], "900 K": [0.4, 0.4, 0.41, 0.45]}, "seebeck_mass_in_electron_masses": {"300 K": [0.77, 0.77, 0.85, 1.4], "600 K": [0.93, 0.94, 1.0, 1.4], "900 K": [1.1, 1.1, 1.2, 1.4]}, "highest_power_factor_over_relaxation_time_1e10_W_per_m_K2_s": {"300 K": 13, "600 K": 45, "900 K": 84}, "doping_at_that_power_factor_per_cm3": {"300 K": 5e+20, "600 K": 8e+20, "900 K": 1e+21}, "seebeck_coefficient_at_that_power_factor_microvolt_per_K": {"300 K": -60, "600 K": -94, "900 K": -118}, "with_a_coefficient_of_at_least_100_microvolt_per_K": {"highest_power_factor_over_relaxation_time_1e10_W_per_m_K2_s": {"300 K": 9.0, "600 K": 45}, "doping_at_that_power_factor_per_cm3": {"300 K": 1e+20, "600 K": 7e+20}, "seebeck_coefficient_at_that_power_factor_microvolt_per_K": {"300 K": -100, "600 K": -101}}, "gap_of_these_bands_eV": 3.13}, "structure": {"cell": {"a": 3.078, "c": 10.076}, "sites": [["Si", "2a", 0, 0, 0], ["Si", "2b", "1/3", "2/3", 0.25], ["C", "2a", 0, 0, 0.1874], ["C", "2b", "1/3", "2/3", 0.4381]], "relaxed_in": "r²SCAN", "starting_structure": "a calculated one from the Alexandria database"}, "ground_state": {"method": "r²SCAN", "program": "our DFT code", "energy_above_hull_meV_per_atom": 0, "magnetic_order": "none"}, "notes_on_the_results": {"notes": ["The bands are r²SCAN's, corrected by a fit to HSE06's own levels at 62 k-points. Near the edges the fit misses a point that is left out of it by about 1 meV, on average.", "The bands have a gap of 3.13 eV, against a gap of 2.59 eV in r²SCAN with spin–orbit coupling.", "Within 0.3 eV of their bottom, the conduction bands have minima at M (3 valleys) and at M (3 valleys, 0.15 eV higher). Valleys with a barrier of under 15 meV between them count as one. Where two bands cross, the interpolation can make the crossing look like a valley.", "The sums count the calculated bands' states within 1.2 eV of the band edges, with BoltzTraP2's limit on the Fermi function's argument (fd._FD_XMAX) set to 60. For the second set, our script finds the mean squared velocity at each energy in bins of 0.005 meV, on up to eight randomly shifted k-meshes.", "BoltzTraP2 interpolated the bands from 327 k-points that symmetry leaves distinct, and misses further points near the edges by about 2 meV. The crystal's lattice planes lie up to 10.1 Å apart, so each k-point near a band edge was put on a line of 16 across the zone, at right angles to those planes. As a check, the sums were repeated with lines of half as many, and with a Fourier series that is smoother from one line to the next, each time with other random shifts. That changes the given tables of Seebeck coefficients and conductivities by 1% or less, with a coefficient's size taken as at least 86 μV/K and at most 500.", "The highest power factor is sought among the dopings of 10¹⁷ to 10²¹ per cm³ that give the coefficient the carriers' own sign, and leave the Fermi level within 0.5 eV of the gap. At 300 and 600 K its coefficient is under 100 μV/K in size, so the carriers' own conduction of heat would leave a poor thermoelectric.", "The remaining notes are on the crystal's structure and ground state.", "Another structure of this formula is level with the crystal within the error of its estimate. The estimate rests on a stored DFT result in VASP's r²SCAN, shifted by a fit to the scale of our DFT code's r²SCAN. Only the shift depends on a structure that a learned potential relaxed."]}, "run_times": {"this_property": ["Our DFT code, r²SCAN+SOC single point with band energies, 3 runs (8 atoms, 192 k-points): from 8 s (bands at 57 k-points) to 18 s (bands at 185 k-points) on 16 vCPUs, summing to 34 s.", "Our DFT code, r²SCAN+SOC single point with band energies, 2 runs (8 atoms, 192 k-points): 18 s (bands at 27 k-points) and 18 s (bands at 14 k-points) on 4 vCPUs.", "Gaussian-process model of a hybrid's correction to the bands, 3 runs: 1 to 2 s each on 4 vCPUs (AMD EPYC), summing to 4 s.", "Our DFT code, HSE06+SOC single point with band energies, 2 runs (8 atoms, 72 k-points, light settings): 3.2 min (bands at 28 k-points) and 3.4 min (bands at 20 k-points) on 16 vCPUs (AMD EPYC).", "BoltzTraP2, band interpolation and Boltzmann transport, 3 runs (8 atoms, 20 bands): from 51 s (327 irreducible k-points) to 63 s (247 irreducible k-points) on 4 vCPUs (Intel Xeon), summing to 2.8 min.", "BoltzTraP2, band interpolation and search for valleys (8 atoms, 20 bands, 148 irreducible k-points): 7 s on 4 vCPUs (Intel Xeon).", "Together these used 2.1 vCPU-hours."]}}